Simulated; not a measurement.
{"formula": "C13H16N4O4S", "space_group": "P-1", "property": "effective masses", "method": {"name": "r²SCAN+rVV10 without spin–orbit coupling or phonons, as the bare bands' conductivity masses, averaged over each edge's carriers at 300 K", "program": "The DFT code and BoltzTraP2 26.3.1"}, "notes": ["A carrier's mass is the harmonic mean over directions.", "The distance to the next band is the least at one k-point, among the states within 0.1 eV of the edge.", "A density-of-states mass gives the effective density of states at 300 K, and can lie under the conductivity mass where a band isn't parabolic.", "Values are capped at 50 mₑ. A heavier mass is only rough, and the interpolation's noise can make it far too light.", "Coordinates of k are in the reciprocal axes of the conventional cell."], "caution": "The crystal's structure or ground state is in some doubt; see the notes after the results.", "values": {"electron_mass_mₑ": 26, "electron_masses_by_direction_mₑ": {"at 4° from a": 10, "at 2° from b": "over 50", "at 2° from the normal to the ab plane": "over 50"}, "electron_density_of_states_mass_mₑ": 10, "effective_density_of_conduction_states_at_300_K_per_cm3": 8.1e+20, "conduction_bottom_at": "zone-boundary point k = (0.5, 0.5, 0)", "distance_to_the_next_conduction_band_eV": 0.02, "hole_mass_mₑ": 7.4, "hole_masses_by_direction_mₑ": {"at 4° from a": 2.9, "at 14° from c": 26, "at 7° from the normal to the ac plane": 46}, "hole_density_of_states_mass_mₑ": 5.4, "effective_density_of_valence_states_at_300_K_per_cm3": 3.1e+20, "valence_top_at": "zone-boundary point k = (0.5, 0, 0)", "distance_to_the_next_valence_band_eV": 0.08}, "structure": {"cell": {"a": 4.866, "b": 9.352, "c": 16.034, "alpha": 82.5, "beta": 81.92, "gamma": 85.89}, "sites": [["C", "2i", 0.0622, 0.3356, 0.29], ["C", "2i", 0.1276, 0.5353, 0.1681], ["C", "2i", 0.1803, 0.4801, 0.256], ["C", "2i", 0.2108, 0.3685, 0.4263], ["C", "2i", 0.226, 0.1939, 0.167], ["C", "2i", 0.2458, 0.2174, 0.2502], ["C", "2i", 0.3174, 0.6456, 0.0278], ["C", "2i", 0.3238, 0.5458, 0.3045], ["C", "2i", 0.4051, 0.0935, 0.1279], ["C", "2i", 0.3724, 0.9623, 0.7442], ["C", "2i", 0.4446, 0.1372, 0.2943], ["C", "2i", 0.445, 0.6898, 0.2839], ["C", "2i", 0.3946, 0.9818, 0.8273], ["H", "2i", 0.0694, 0.255, 0.1329], ["H", "2i", 0.0599, 0.7756, 0.5878], ["H", "2i", 0.2087, 0.7521, 0.0258], ["H", "2i", 0.1463, 0.6647, 0.7282], ["H", "2i", 0.2024, 0.5756, 0.9973], ["H", "2i", 0.1847, 1.0408, 0.5295], ["H", "2i", 0.2156, 0.0237, 0.7108], ["H", "2i", 0.3641, 0.7565, 0.3341], ["H", "2i", 0.3921, 0.0733, 0.0638], ["H", "2i", 0.359, 0.9087, 0.4963], ["H", "2i", 0.3911, 0.7437, 0.2239], ["H", "2i", 0.3286, 0.3211, 0.719], ["H", "2i", 0.5257, 0.655, -0.0067], ["H", "2i", 0.4607, 0.1514, 0.3593], ["H", "2i", 0.5366, 0.5734, 0.1327], ["H", "2i", 0.4736, 0.5302, 0.4209], ["O", "2i", 0.0142, 0.1431, 0.8302], ["O", "2i", 0.1054, 0.474, 0.8536], ["O", "2i", 0.2368, 0.9392, 0.5446], ["O", "2i", 0.2327, 0.1077, 0.9404], ["N", "2i", 0.0392, 0.3135, 0.3823], ["N", "2i", 0.2012, 0.0847, 0.8687], ["N", "2i", 0.3434, 0.5857, 0.1144], ["N", "2i", 0.3599, 0.4793, 0.3858], ["S", "2i", 0.2402, 0.3043, 0.5289]], "relaxed_in": "r²SCAN+rVV10", "starting_structure": "a measured one from the Crystallography Open Database"}, "ground_state": {"method": "r²SCAN+rVV10", "program": "dft", "energy_above_hull_meV_per_atom": 258, "magnetic_order": "none"}, "notes_on_the_results": {"notes": ["The conduction band comes within 0.02 eV of its bottom at the zone-boundary point k = (0.5, 0, 0) too.", "Electrons, whose edge lies at the zone-boundary point k = (0.5, 0.5, 0): 10.3 mₑ at 4° from a, 59 at 2° from b and 270 at 2° from the normal to the ab plane, with a harmonic mean of 25.5. Their band comes within 0.02 eV of that edge at the zone-boundary point k = (0.5, 0, 0), where the gap counts as direct. Their density-of-states mass, with all bands and valleys, is 10.1 mₑ. At the edge's own wavevector, the next band lies 0.18 eV higher. Among the states within 0.1 eV of the edge, that vertical distance falls to about 0.02 eV.", "The remaining notes are on the crystal's structure and ground state.", "The crystal's relaxation moved far from the starting structure.", "Its volume ends 6% smaller than in the measured structure from which it began. The calculation leaves out thermal and zero-point expansion.", "In our tests on crystals of molecules, so narrow a gap in r²SCAN+rVV10 was typically 25 to 40% narrower than HSE06's, which may itself be too narrow."], "on_the_method": {"known_error": "We have no test on crystals of molecules or on bands as narrow as its electrons' and holes', whose masses depend strongly on the functional, and whose real carriers often hop as small polarons."}}, "run_times": {"this_property": ["r²SCAN+rVV10 single point with band energies, 4 runs (76 atoms, 16 k-points): from 17 s (bands at 42 k-points) to 57 s (bands at 320 k-points) on 16 vCPUs (AMD EPYC), summing to 2.8 min.", "BoltzTraP2, band interpolation and Boltzmann transport (76 atoms, 5 bands, 160 irreducible k-points): 2 s on 4 vCPUs (Intel Xeon).", "Together these used 44 vCPU-minutes."]}}